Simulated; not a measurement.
{"formula": "AcBrClF", "space_group": "R3m", "property": "orbital make-up of the electronic states", "method": {"name": "r²SCAN+rVV10, with Löwdin's projections of the states", "program": "our DFT code", "known_error": "In our tests on 61 crystals, our DFT code and VASP agreed within 0.05 eV on a centre and 1 point on a share nine times in ten, but another choice of orbitals often changes a share by 10 to 60% of itself, and typically moves a centre by 0.1 eV, or by 0.3 for an early metal's d and 0.7 for a metal's p."}, "notes": ["Our DFT code projects the states on free atoms' orbitals, made orthogonal by Löwdin's method, and our own script averages over energy, so counts and shares are approximate.", "A shell's centre is the mean energy of the middle 80% of its filled states, over all its element's atoms, and its marks are the means around their 10% and 90% points. Its count includes its share of the bonds, so a formally empty shell has one too.", "What a shell has below the lowest energy that is counted, as in the 2s bands of N, O and F, is left out, so its count can be short.", "Energies are from the valence-band top, and states are counted down to −12 eV. A shell may have gaps between its marks, so its centre is a mean and needn't be a level. Weight in a distant band can pull a mark far out, and the centre too.", "The shares of the highest filled and the lowest empty state are means over any states that are degenerate with them. Those within 0.3 eV can differ, since a flatter band nearby can outweigh that state.", "The rest of the states lies in shells that aren't named, such as most elements' outer s, or in no orbital, as between the atoms. Most metals' empty p shells aren't projected on, so their neighbours' counts and shares take in part of that weight.", "The d shell of Ac is wide enough to take in part of the neighbours' states, so its weight in the filled states can be too high.", "The f shell of Ac is empty in the free atom, so its count is mixed in from other states, and its weight in the filled states depends much on the projection.", "r²SCAN puts the empty f levels of Ac too low, so their share of the lowest empty states can be too high.", "These states are calculated without spin–orbit coupling, which would split Br 4p.", "The remaining notes are on the crystal's structure and ground state.", "The gap of a halide in r²SCAN+rVV10 is typically 25 to 35% too narrow, by our tests."], "structure": {"cell": {"a": 4.347, "c": 19.755}, "sites": [["Ac", "3a", 0, 0, 0], ["Br", "3a", 0, 0, 0.231], ["Cl", "3a", 0, 0, 0.4215], ["F", "3a", 0, 0, 0.6664]], "relaxed_in": "r²SCAN+rVV10", "starting_structure": "a calculated one from the Alexandria database"}, "values": {"filled_shells": {"Ac 6d": {"electrons_per_atom": 1.0, "centre_eV": -2.45, "lower_mark_eV": -4.5, "upper_mark_eV": -0.6}, "Ac 5f": {"electrons_per_atom": 0.4, "centre_eV": -2.1, "lower_mark_eV": -4.3, "upper_mark_eV": -0.5}, "Br 4p": {"electrons_per_atom": 5.3, "centre_eV": -0.76, "lower_mark_eV": -1.8, "upper_mark_eV": -0.4}, "Cl 3p": {"electrons_per_atom": 5.3, "centre_eV": -1.52, "lower_mark_eV": -2.1, "upper_mark_eV": -0.6}, "F 2p": {"electrons_per_atom": 5.4, "centre_eV": -3.99, "lower_mark_eV": -4.5, "upper_mark_eV": -2.7}}, "shares_within_0.3_eV_of_the_valence_band_top_percent": {"Br 4p": 66, "Cl 3p": 25, "F 2p": 3, "Ac 5f": 2, "Ac 6d": 2, "the rest": 2}, "shares_within_0.3_eV_of_the_conduction_band_bottom_percent": {"Ac 6d": 61, "Ac 5f": 5, "Cl 3p": 3, "Br 4p": 1, "the rest": 29}, "shares_of_the_highest_filled_state_percent": {"Br 4p": 58, "Cl 3p": 36, "F 2p": 3, "Ac 5f": 2, "the rest": 2}, "shares_of_the_lowest_empty_state_percent": {"Ac 6d": 62, "Ac 5f": 6, "Cl 3p": 3, "the rest": 30}}, "ground_state": {"method": "r²SCAN+rVV10", "program": "our DFT code", "energy_above_hull_meV_per_atom": 30, "magnetic_order": "none"}, "run_times": {"this_property": ["Our DFT code, r²SCAN+rVV10 single point with density of states (4 atoms, 7×7×7 k-mesh, 15×15×15 k-mesh for the density of states): 19 s on 16 vCPUs (Intel Xeon)."]}}